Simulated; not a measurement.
{"series": "Sb through sheets with a divacancy", "what_changes": "the sheet", "about": "These values are gathered from the members' own records, and the series may have further members that aren't given here. A pair of members is compared in the methods that have both. The methods disagree on it if two put it in opposite orders, each by more than any stated margin, and it's otherwise too close to tell if one is within that margin. Signs are counted likewise. A percentage is null where the mean size is within the margin. Agreement between methods doesn't show that they're right.", "quantities": [{"quantity": "the barrier for one neutral atom to pass through, from where it lands on the upper face (0 where it falls into the opening; a low one can hide a deep trap, as it leaves out the energy to get away), in eV", "methods_and_checks": ["Plane-wave PAW DFT in our DFT code, on a neutral, free-standing sheet. r²SCAN+rVV10 (in TaS₂ and NbS₂, rev-vdW-DF2) relaxed the minima and paths, which the learned potential PET-MAD-S 1.6 proposed, and the other functionals are single points at its structures. The barriers are unchecked, as we found no measured one for a metal's passage through a known opening. Against related measurements, mostly on supported sheets or bulk crystals, r²SCAN+rVV10 missed two of our marks. Taking a top under the free atom's energy plus 0.3 eV as passable, it gave 4 of 5 reported outcomes (3 of them inferred with DFT's help), but not the only one that was blocked, Au at bilayer silica. For K on graphene it gave a binding 46% (0.46 eV) stronger, and a height just over 7% lower, than those on graphite, against marks of 25% and 7%. It met our marks on 6 bond lengths in graphene's holes (1.2% off on average; 4 are EXAFS fits of N-doped carbon powders) and on adatoms' sites and magnetism (5 of 6 right, but not Co's site). The search can miss a lower path or minimum. A second one, with other random starts and twice the effort, moved 5 of 58 random cases' barriers by over 0.1 eV: one down by 0.4 eV (53%), and four up by 8 to 14%. Another learned potential led DFT to a barrier over 0.1 eV lower in 2 of 27 (by 4 to 5%), and to such a deeper minimum in 1 of 28 (by 7% of its binding). Cells about twice as large moved 10 barriers by 0.05 eV on average (1.5% of their mean, but 45% of the smallest), and their binding energies by up to 7%, though the cases that depend most on the k-mesh weren't among them. In 4 cases VASP, on the same structures, differed by up to 0.02 eV in the barrier (at most 8%) and up to 0.13 eV in the binding energy (29% of that one)."], "members": [{"member": "graphene", "note": "In r²SCAN+rVV10 the opening holds the atom 4.0 eV more tightly than the perfect sheet does, so getting away costs more than passing.", "r²SCAN+rVV10": 0.99, "HSE06+rVV10": 0.78, "rev-vdW-DF2": 1.07, "RPBE": 1.18}, {"member": "monolayer h-BN", "note": "In r²SCAN+rVV10 the opening holds the atom 5.6 eV more tightly than the perfect sheet does, so getting away costs more than passing.", "r²SCAN+rVV10": 1.47, "HSE06+rVV10": 1.37, "rev-vdW-DF2": 1.49, "RPBE": 1.54}], "agreement": {"margin": 0.1, "all methods": {"on_each_member's_sign": {"agree": 2, "disagree": 0}, "on_each_pair's_order": {"agree": 1, "disagree": 0}}, "HSE06+rVV10 against r²SCAN+rVV10": {"on_each_member's_sign": {"agree": 2, "disagree": 0}, "on_each_pair's_order": {"agree": 1, "disagree": 0}, "mean_difference": -0.155, "mean_absolute_difference_as_percent_of_the_mean_size": 12.6, "mean_absolute_difference_in_changes_between_members_as_percent_of_their_mean_size": 22.9}, "rev-vdW-DF2 against r²SCAN+rVV10": {"on_each_member's_sign": {"agree": 2, "disagree": 0}, "on_each_pair's_order": {"agree": 1, "disagree": 0}, "mean_difference": 0.05, "mean_absolute_difference_as_percent_of_the_mean_size": 4.1, "mean_absolute_difference_in_changes_between_members_as_percent_of_their_mean_size": 12.5}, "RPBE against r²SCAN+rVV10": {"on_each_member's_sign": {"agree": 2, "disagree": 0}, "on_each_pair's_order": {"agree": 1, "disagree": 0}, "mean_difference": 0.13, "mean_absolute_difference_as_percent_of_the_mean_size": 10.6, "mean_absolute_difference_in_changes_between_members_as_percent_of_their_mean_size": 25.0}}}, {"quantity": "the atom's binding energy in the deepest minimum that was found at the opening with the sheet's atoms in their places, from the free atom (positive where it binds), in eV", "methods_and_checks": ["Plane-wave PAW DFT in our DFT code, on a neutral, free-standing sheet. r²SCAN+rVV10 (in TaS₂ and NbS₂, rev-vdW-DF2) relaxed the minima and paths, which the learned potential PET-MAD-S 1.6 proposed, and the other functionals are single points at its structures. The barriers are unchecked, as we found no measured one for a metal's passage through a known opening. Against related measurements, mostly on supported sheets or bulk crystals, r²SCAN+rVV10 missed two of our marks. Taking a top under the free atom's energy plus 0.3 eV as passable, it gave 4 of 5 reported outcomes (3 of them inferred with DFT's help), but not the only one that was blocked, Au at bilayer silica. For K on graphene it gave a binding 46% (0.46 eV) stronger, and a height just over 7% lower, than those on graphite, against marks of 25% and 7%. It met our marks on 6 bond lengths in graphene's holes (1.2% off on average; 4 are EXAFS fits of N-doped carbon powders) and on adatoms' sites and magnetism (5 of 6 right, but not Co's site). The search can miss a lower path or minimum. A second one, with other random starts and twice the effort, moved 5 of 58 random cases' barriers by over 0.1 eV: one down by 0.4 eV (53%), and four up by 8 to 14%. Another learned potential led DFT to a barrier over 0.1 eV lower in 2 of 27 (by 4 to 5%), and to such a deeper minimum in 1 of 28 (by 7% of its binding). Cells about twice as large moved 10 barriers by 0.05 eV on average (1.5% of their mean, but 45% of the smallest), and their binding energies by up to 7%, though the cases that depend most on the k-mesh weren't among them. In 4 cases VASP, on the same structures, differed by up to 0.02 eV in the barrier (at most 8%) and up to 0.13 eV in the binding energy (29% of that one)."], "members": [{"member": "graphene", "r²SCAN+rVV10": 4.22, "HSE06+rVV10": 4.37, "rev-vdW-DF2": 3.83, "RPBE": 2.81}, {"member": "monolayer h-BN", "r²SCAN+rVV10": 5.79, "HSE06+rVV10": 6.07, "rev-vdW-DF2": 5.75, "RPBE": 4.88}], "agreement": {"margin": 0.1, "all methods": {"on_each_member's_sign": {"agree": 2, "disagree": 0}, "on_each_pair's_order": {"agree": 1, "disagree": 0}}, "HSE06+rVV10 against r²SCAN+rVV10": {"on_each_member's_sign": {"agree": 2, "disagree": 0}, "on_each_pair's_order": {"agree": 1, "disagree": 0}, "mean_difference": 0.215, "mean_absolute_difference_as_percent_of_the_mean_size": 4.3, "mean_absolute_difference_in_changes_between_members_as_percent_of_their_mean_size": 8.3}, "rev-vdW-DF2 against r²SCAN+rVV10": {"on_each_member's_sign": {"agree": 2, "disagree": 0}, "on_each_pair's_order": {"agree": 1, "disagree": 0}, "mean_difference": -0.215, "mean_absolute_difference_as_percent_of_the_mean_size": 4.3, "mean_absolute_difference_in_changes_between_members_as_percent_of_their_mean_size": 22.3}, "RPBE against r²SCAN+rVV10": {"on_each_member's_sign": {"agree": 2, "disagree": 0}, "on_each_pair's_order": {"agree": 1, "disagree": 0}, "mean_difference": -1.16, "mean_absolute_difference_as_percent_of_the_mean_size": 23.2, "mean_absolute_difference_in_changes_between_members_as_percent_of_their_mean_size": 31.8}}}]}